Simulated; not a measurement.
{"formula": "AgAuTe4", "space_group": "P2/c", "property": "relaxed structure and ground state", "method": {"name": "optB88-vdW", "program": "VASP 6.6.1", "in_general": "The crystal is relaxed with density functional theory in VASP, a plane-wave PAW code, using optB88-vdW, a nonlocal van der Waals functional, with spin. DFT starts from a learned potential's guess (PET-MAD or PET-OMat) where that lies near the starting structure, and from the starting structure too where the guess goes far. A few collinear magnetic orders are tried wherever a moment survives, and the relaxation keeps the starting symmetry unless such an order lowers it. All this is at 0 K, for perfectly ordered crystals, without zero-point energy, spin–orbit coupling or a Hubbard U. VASP gives the energies, forces and stresses, and our own optimiser moves the atoms and the cell, with the stress corrected for the finite cutoff."}, "structure": {"cell": {"a": 9.04, "b": 4.51, "c": 10.313, "beta": 124.25}, "sites": [["Ag", "2e", 0, 0.0133, 0.25], ["Au", "2b", 0.5, 0.5, 0], ["Te", "4g", 0.2008, 0.473, 0.203], ["Te", "4g", 0.3085, 0.0879, 0.047]], "relaxed_in": "optB88-vdW", "starting_structure": "a measured one from the Crystallography Open Database", "before_relaxation": {"space_group": "P2/c", "cell": {"a": 8.864, "b": 4.478, "c": 10.178, "beta": 124.44}, "sites": [["Ag", "2e", 0, 0.0182, 0.25], ["Au", "2b", 0.5, 0.5, 0], ["Te", "4g", 0.2014, 0.4722, 0.2011], ["Te", "4g", 0.3089, 0.0955, 0.0455]]}}, "values": {"volume_Å3_per_atom": 28.96, "density_g_per_cm3": 7.79, "formation_energy_eV_per_atom": -0.059, "band_gap_eV": 0.0, "magnetic_order": "none"}, "measured": ["Measured at an unlisted temperature: a = 8.864 Å, b = 4.478 Å, c = 10.178 Å and β = 124.44° (TMPM. Tschermaks Mineralogische und Petrographische Mitteilungen 33, 203, 1984; COD 1509207). The relaxed volume is 4.3% larger. In the measured cell, the relaxed fractional coordinates put every atom within 0.04 Å of its measured place."], "notes_on_the_results": {"notes": ["Relaxed AgAuTe₄: space group P2/c, 12 atoms in the primitive cell, 28.96 Å³ per atom, 7.79 g/cm³", "Neighbours: Ag has 6 Te (2 at 2.78, 2 at 2.97 and 2 at 3.23 Å) [AgTe₆ octahedron, uneven bonds, angles 75 to 105°]. Au has 6 Te (2 at 2.72, 2 at 2.76 and 2 at 3.35 Å) [AuTe₄ square, angles 84 to 96°]. Te1 has 1 Au at 2.72 Å, 1 Te at 2.88 Å and 2 Ag at 2.97 and 3.23 Å. Te2 has 2 Au at 2.76 and 3.35 Å, 1 Ag at 2.78 Å and 1 Te at 2.88 Å.", "Formation energy: −0.059 eV per atom, from fcc Ag (space group Fm-3m), fcc Au (space group Fm-3m) and trigonal Te (space group P3_121).", "Magnetism: no moments. No lower state came from starting with parallel spins.", "Band gap (optB88-vdW): none, as the valence and conduction bands overlap, by at least 0.36 eV. The density of states at the Fermi level, averaged over about 0.1 eV, is 0.13 per eV per atom."]}, "run_times": {"this_calculation": ["VASP, optB88-vdW single point, 4 runs (12 atoms): from 75 s (72 k-points, light settings) to 4.1 min (144 k-points) on 16 vCPUs, summing to 9.0 min.", "The learned potential PET-OMat, finite-difference Hessian to precondition DFT's relaxation, 2 runs (12 atoms): 8 to 11 s each on 4 vCPUs (AMD EPYC).", "VASP, optB88-vdW relaxation, 2 runs (12 atoms): 8.1 min (60 k-points, 5 steps) and 11 min (144 k-points, 4 steps) on 16 vCPUs.", "VASP, optB88-vdW single point with band energies (12 atoms, 144 k-points, bands at 578 k-points): 15 min on 16 vCPUs (AMD EPYC).", "Together these used 11 vCPU-hours."]}}